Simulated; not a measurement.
{"formula": "ScCu4ZnAl2", "space_group": "R-3m", "property": "Bader charges", "method": {"name": "r²SCAN, with Bader's analysis of the density", "program": "our DFT code", "known_error": "In our tests on over 100 crystals, our DFT code's and VASP's mean charges of an element differed by 0.01 e in the median, and by about 0.3 e at most, in perchlorates, where our DFT code's match a calculation with all the electrons."}, "notes": ["Sites are numbered by element in the order of the structure's list, and are given only where an element's atoms differ by 0.05 e or more.", "A Bader charge is not an oxidation state: in a salt it's usually smaller, and in an alloy it also counts how the atoms share the space.", "Our own script averages the atoms' charges, and gives any maximum of the density on a bond between two like atoms of a non-metal or metalloid to those atoms.", "Electrons between the atoms, as in an electride, count as an atom's unless the density has a maximum there."], "structure": {"cell": {"a": 4.183, "c": 22.126}, "sites": [["Sc", "3a", 0, 0, 0], ["Cu", "6c", 0, 0, 0.127], ["Cu", "6c", 0, 0, 0.3905], ["Zn", "3b", 0, 0, 0.5], ["Al", "6c", 0, 0, 0.2489]], "relaxed_in": "r²SCAN", "starting_structure": "a calculated one from the Alexandria database"}, "values": {"mean_charges_e": {"Sc": 1.53, "Cu": -1.04, "Zn": 0.17, "Al": 1.22}, "charges_of_unlike_sites_e": {"Cu1": -0.71, "Cu2": -1.37}, "mean_basin_volumes_Å3": {"Sc": 10.7, "Cu": 17.2, "Zn": 12.4, "Al": 9.8}}, "ground_state": {"method": "r²SCAN", "program": "our DFT code", "energy_above_hull_meV_per_atom": 90, "magnetic_order": "none"}, "run_times": {"this_property": ["Our DFT code, r²SCAN single point with Bader charges (8 atoms, 864 k-points): 35 s on 4 vCPUs (Intel Xeon)."]}}